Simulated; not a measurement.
{"formula": "K2CrH2F8", "space_group": "P2_1/c", "property": "a calculation that gave no result", "of": {"calculation": "magnetocrystalline anisotropy", "settings": {"functional": "r2SCAN", "self-consistent": false}}, "method": {"name": "magnetocrystalline anisotropy, for the crystal as relaxed in r²SCAN+U (U = 1 eV on Cr)", "program": "dft"}, "notes": ["The remaining notes are on the crystal's structure and ground state.", "In our tests on five chlorides and bromides, the gap in r²SCAN with a U was up to 1.5 eV too narrow. We have tested no fluoride, whose gap may be several eV too narrow.", "r²SCAN+U can choose the wrong magnetic order, or give one to a crystal that really has none."], "caution": "The crystal's structure or ground state is in some doubt; see the notes after the results.", "structure": {"cell": {"a": 5.223, "b": 7.996, "c": 8.448, "beta": 92.1}, "sites": [["K", "4e", 0.4249, 0.1864, 0.7094], ["Cr", "2a", 0, 0, 0], ["H", "4e", 0.1351, 0.6684, 0.0538], ["F", "4e", 0.0916, 0.2258, 0.9632], ["F", "4e", 0.1726, 0.005, 0.1888], ["F", "4e", 0.2973, 0.6087, 0.0623], ["F", "4e", 0.2848, 0.5675, 0.4059]], "relaxed_in": "r²SCAN+U (U = 1 eV on Cr)", "starting_structure": "a calculated one from the Materials Project"}, "ground_state": {"method": "r²SCAN+U", "program": "dft", "energy_above_hull_meV_per_atom": 0, "magnetic_order": "ferromagnetic", "kind_of_order_is_decided_in_this_method": false}, "notes_on_the_results": {"notes": ["The anisotropy is not settled, since second variation comes out unstable, and self-consistent runs alone aren't made for an order of so low a symmetry. The finest k-mesh has 36 points, with a smearing of 0.05 eV. An unstable response may be the method's fault, or the calculated collinear order may be no minimum.", "The remaining notes are on the crystal's structure and ground state.", "The magnetic order is undecided, since the lowest states are too close to rank with confidence."]}, "run_times": {"this_calculation": ["r²SCAN single point with force-theorem magnetic anisotropy, stopped by an error, 3 runs (26 atoms, 36 k-points, spin-polarised): 42 to 79 s each on 16 vCPUs (AMD EPYC), summing to 2.8 min.", "r²SCAN single point (26 atoms, 36 k-points, spin-polarised): 18 s on 16 vCPUs (AMD EPYC).", "pymatgen, Ewald sums of magnetic dipoles: 1 s on 4 vCPUs (AMD EPYC).", "Together these used 49 vCPU-minutes."]}}